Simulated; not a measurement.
{"formula": "Na2Sb2(C2O4)F6", "space_group": "C2/c", "property": "effective masses", "method": {"name": "r²SCAN without spin–orbit coupling or phonons, as the bare bands' conductivity masses, averaged over each edge's carriers at 300 K", "program": "The DFT code and BoltzTraP2 26.3.1"}, "notes": ["A carrier's mass is the harmonic mean over directions.", "The distance to the next band is the least at one k-point, among the states within 0.1 eV of the edge.", "Values are capped at 50 mₑ. A heavier mass is only rough, and the interpolation's noise can make it far too light.", "Coordinates of k are in the reciprocal axes of the conventional cell.", "The remaining notes are on the crystal's structure and ground state.", "The gap in r²SCAN is typically 20 to 30% too narrow, by our tests."], "caution": "Some of these results are doubtful; see the notes after them.", "values": {"electron_mass_mₑ": 8.2, "electron_masses_by_direction_mₑ": {"along c": 4.6, "along b": 7.0, "normal to the bc plane": "over 50"}, "electron_density_of_states_mass_mₑ": 7.8, "effective_density_of_conduction_states_at_300_K_per_cm3": 5.4e+20, "conduction_bottom_at": "zone-boundary point k = (1, 0, 0)", "distance_to_the_next_conduction_band_eV": 0.0, "hole_mass_mₑ": 3.6, "hole_masses_by_direction_mₑ": {"along b": 1.6, "along c": 5.2, "normal to the bc plane": "over 50"}, "hole_density_of_states_mass_mₑ": 5.5, "effective_density_of_valence_states_at_300_K_per_cm3": 3.2e+20, "valence_top_at": "zone-boundary point k = (0.5, 0.5, 0)", "distance_to_the_next_valence_band_eV": 0.01}, "structure": {"cell": {"a": 17.191, "b": 6.349, "c": 8.217, "beta": 97.93}, "sites": [["Na", "8f", 0.2094, 0.1151, 0.3225], ["Sb", "8f", 0.1055, 0.3772, 0.8901], ["C", "8f", 0.0322, 0.0729, 0.4719], ["O", "8f", 0.0288, 0.2641, 0.5045], ["O", "8f", 0.0833, 0.0131, 0.897], ["F", "8f", 0.1335, 0.3079, 0.1223], ["F", "8f", 0.1925, 0.411, 0.4564], ["F", "8f", 0.1966, 0.2338, 0.8116]], "relaxed_in": "r²SCAN", "starting_structure": "a measured one from the Crystallography Open Database"}, "ground_state": {"method": "r²SCAN", "program": "dft", "energy_above_hull_meV_per_atom": 29, "magnetic_order": "none"}, "notes_on_the_results": {"notes": ["Electrons, whose edge lies at the zone-boundary point k = (1, 0, 0): 4.56 mₑ along c, 7.00 along b and 290 normal to the bc plane, with a harmonic mean of 8.21. Their density-of-states mass, with all bands and valleys, is 7.76 mₑ. At the edge's own wavevector, the next band lies 0.14 eV higher. Among the states within 0.1 eV of the edge, that vertical distance falls to zero.", "Holes, whose edge lies at the zone-boundary point k = (0.5, 0.5, 0): 1.56 mₑ along b, 5.22 along c and 97 normal to the bc plane, with a harmonic mean of 3.57. Their density-of-states mass, with all bands and valleys, is 5.51 mₑ. At the edge's own wavevector, the next band lies 0.19 eV lower. Among the states within 0.1 eV of the edge, that vertical distance falls to about 0.01 eV."], "on_the_method": {"known_error": "We have no test on bands as narrow as its electrons' and holes', whose masses depend strongly on the functional, and whose real carriers often hop as small polarons."}}, "run_times": {"this_property": ["r²SCAN single point with band energies, 5 runs (32 atoms, 24 k-points): from 19 s (bands at 39 k-points) to 47 s (bands at 320 k-points) on 16 vCPUs (AMD EPYC), summing to 3.0 min.", "r²SCAN single point with band energies (32 atoms, 24 k-points, bands at 1 k-point): 21 s on 4 vCPUs (AMD EPYC).", "BoltzTraP2, band interpolation and Boltzmann transport (32 atoms, 4 bands, 463 irreducible k-points): 5 s on 4 vCPUs (AMD EPYC).", "Together these used 49 vCPU-minutes."]}}